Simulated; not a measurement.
{"formula": "Zn2TeSe", "space_group": "I-42d", "property": "point defect", "of": {"defect": "Te on Zn's site"}, "method": {"name": "DD-RSH-CAM supercell at one k-point, with the atoms held where r²SCAN+rVV10 left them after a search in PBEsol, and corrected for its size", "program": "VASP 6.6.1, with our DFT code for the band gap and the permittivities, and pydefect 0.10.1 for the correction", "known_error": "This sort of defect wasn't checked systematically, but donors' levels deeper than 0.1 eV were 0.4 eV from measured ones on average, and anion vacancies' 0.2 eV."}, "notes": ["Charges from +4 to −2 were calculated, in a supercell of 48 atoms whose images lie 11.0 Å apart. There, at one mean-value k-point, away from Γ, VASP relaxed 25 defect structures with PBEsol, and then, with r²SCAN+rVV10, the best at each charge that the defect held. A relaxation stops, often at its first step in the second functional, once it is predicted to gain under 4 meV more in the first or 8 meV in the second, and that gain is counted. One that runs out of steps may have up to 50 meV left. The size correction (after Kumagai and Oba) uses a static permittivity of 10.0.", "Only the nearest neighbours are listed, so longer bonds may be left out.", "The remaining notes are on the crystal's structure and ground state.", "The gap in r²SCAN+rVV10 is typically 20 to 30% too narrow, by our tests.", "With spin–orbit coupling a gap in r²SCAN+rVV10 is usually too narrow, so it needn't be nearer the real one than the gap without."], "values": {"host_band_gap_eV": 2.8, "stable_charges": [2, 1, 0, -1, -2], "transition_levels": [{"charges": "+2/+1", "above_valence_band_eV": 0.44, "below_conduction_band_eV": 2.36}, {"charges": "+1/0", "above_valence_band_eV": 0.91, "below_conduction_band_eV": 1.89}, {"charges": "0/-1", "above_valence_band_eV": 1.88, "below_conduction_band_eV": 0.92}, {"charges": "-1/-2", "above_valence_band_eV": 2.12, "below_conduction_band_eV": 0.68}]}, "structure": {"cell": {"a": 5.861, "c": 11.712}, "sites": [["Zn", "8d", 0.274, 0.25, 0.125], ["Te", "4a", 0, 0, 0], ["Se", "4b", 0, 0, 0.5]], "relaxed_in": "r²SCAN+rVV10", "starting_structure": "a calculated one from the Alexandria database"}, "ground_state": {"method": "r²SCAN+rVV10", "program": "our DFT code", "energy_above_hull_meV_per_atom": 14, "magnetic_order": "none"}, "notes_on_the_results": {"notes": ["VASP then ran DD-RSH-CAM on five of the defect's structures and on the perfect cell, with the atoms held. Those are the states that were stable in r²SCAN or might become so, and the hybrid hasn't tested any other charge. The valence-band top is the perfect cell's highest level, moved by r²SCAN's step from its k-point to the true top, and the gap of 2.8 eV is DD-RSH-CAM's by our DFT code. These values leave out spin–orbit coupling, which narrows the ground state's gap by 0.19 eV. DD-RSH-CAM's share of exact exchange falls from 100% at short range to 14% at long range, which is the inverse of the crystal's electronic permittivity, and is half way between at 0.4 Å.", "As the Fermi level rises through the gap, the defect's charge goes from +2 to +1, then 0, then −1, then −2. (+2/+1) lies 0.44 eV above the valence-band top and 2.36 eV below the conduction-band bottom. (+1/0) lies 0.91 eV above the valence-band top and 1.89 eV below the conduction-band bottom. (0/−1) lies 1.88 eV above the valence-band top and 0.92 eV below the conduction-band bottom. (−1/−2) lies 2.12 eV above the valence-band top and 0.68 eV below the conduction-band bottom.", "Counting from the valence-band top, the study from r²SCAN+rVV10's energies, in HSE06's gap of 2.3 eV, has (+2/+1) at 0.21 eV; (+1/0) at 0.75 eV; (0/−1) at 1.52 eV; (−1/−2) at 1.79 eV. That puts (+2/+1) 2.07 eV, (+1/0) 1.53 eV, (0/−1) 0.76 eV and (−1/−2) 0.49 eV below HSE06's conduction-band bottom.", "At a charge of +2, it has 2 Se at 2.76 to 2.80 Å and 2 Te at 2.87 Å, where Zn had 2 Se at 2.46 Å and 2 Te at 2.62 Å. At a charge of +1, with one unpaired electron and 87% of the atoms' spin on two Te, it has 2 Se at 2.74 Å and 2 Te at 2.87 to 3.28 Å, where Zn had 2 Se at 2.46 Å and 2 Te at 2.62 Å, and lies 0.7 Å off the site. At a charge of 0, it has 1 Se at 2.78 Å, 2 Te at 2.84 Å and 1 Zn at 3.34 Å, where Zn had 2 Se at 2.46 Å and 2 Te at 2.62 Å (of which 1 Se is now 3.46 Å away), and lies 1.0 Å off the site. At a charge of −1, with one unpaired electron and 82% of the atoms' spin on two Te, it has 1 Se at 2.68 Å, 1 Zn at 2.76 Å and 2 Te at 2.91 to 3.26 Å, where Zn had 2 Se at 2.46 Å and 2 Te at 2.62 Å (of which 1 Se is now 3.53 Å away), and lies 1.3 Å off the site, and one Se atom has moved 1.1 Å away from the defect's site. At a charge of −2, it has 2 Zn at 2.60 to 2.72 Å, 1 Se at 2.62 Å and 1 Te at 3.05 Å, where Zn had 2 Se at 2.46 Å and 2 Te at 2.62 Å (of which 1 Te is now 3.56 Å away and 1 Se is now 3.62 Å away), and lies 1.6 Å off the site, and one Se atom has moved 1.5 Å away from the defect's site, and one Se and one Te have formed a bond of 3.08 Å.", "The remaining notes are on the crystal's structure and ground state.", "An estimate puts this formula's other structure higher. It rests on a stored DFT result in our DFT code's r²SCAN, shifted by a fit to the scale of our DFT code's r²SCAN+rVV10. Only the shift depends on a structure that a learned potential relaxed."]}, "run_times": {"this_property": ["Our DFT code, r²SCAN DFPT permittivity and Born charges with their ground state (8 atoms, 75 k-points, 7×7×7 k-mesh for the density and further k-points of its own for the field's response): 4.2 min on 4 vCPUs (Intel Xeon).", "Our DFT code, RPA@r²SCAN dielectric matrix at one q-point with its ground state (8 atoms, 4 k-points, 839 empty bands, 150 eV screening cutoff): 11 s on 16 vCPUs (AMD EPYC).", "Our DFT code, DD-RSH-CAM single point (8 atoms, 75 k-points): 46 s on 16 vCPUs (AMD EPYC).", "Our DFT code, DD-RSH-CAM's screened stand-in single point with band energies (8 atoms, 75 k-points, bands at 1 k-point): 51 s on 16 vCPUs (AMD EPYC).", "Our DFT code, r²SCAN single point, 2 runs (8 atoms): 8 s (75 k-points) and 12 s (200 k-points) on 4 vCPUs (AMD EPYC).", "Our DFT code, r²SCAN single point with band energies, 3 runs (8 atoms): from 9 s (75 k-points, bands at 13 k-points) to 35 s (75 k-points, bands at 49 k-points) on 4 vCPUs, summing to 61 s.", "Our DFT code, HSE06 single point with band energies (8 atoms, 75 k-points, bands at 1 k-point): 37 s on 16 vCPUs (AMD EPYC).", "Our DFT code, r²SCAN DFPT Γ-point phonons, permittivity and Born charges with their ground state (8 atoms, 75 k-points, 7×7×7 k-mesh for the density and further k-points of its own for the field's response): 44 s on 16 vCPUs (AMD EPYC).", "pydefect, finite-size charge corrections, 28 runs: 2 to 4 s each on 4 vCPUs, summing to 68 s.", "Its runs, timed or not, include those on the perfect crystal, and the semilocal search for the defect's structures."]}}